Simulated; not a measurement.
{"formula": "Cu2O3", "space_group": "Fdd2", "property": "point defect", "of": {"defect": "Ho on Cu's site"}, "method": {"name": "HSE06 supercell at one k-point, with the atoms held where r²SCAN left them after a search in PBEsol, and corrected for its size, with the 4f electrons of Ho held in the core, as many as Ho³⁺ has", "program": "VASP 6.6.1, with our DFT code for the band gap and the permittivities, and pydefect 0.10.1 for the correction", "known_error": "This sort of defect wasn't checked systematically, but donors' levels deeper than 0.1 eV were 0.3 eV from measured ones on average, and anion vacancies' 0.5 eV; any level at which the 4f shell of Ho gains or loses an electron is missing, and so is any charge that needs one."}, "notes": ["Charges from +2 to −2 were calculated, in a supercell of 80 atoms whose images lie 9.6 Å apart. There, at one mean-value k-point, away from Γ, VASP relaxed 16 defect structures with PBEsol, and then, with r²SCAN, the best at each charge that the defect held. A relaxation stops, often at its first step in the second functional, once it is predicted to gain under 4 meV more in the first or 8 meV in the second, and that gain is counted. One that runs out of steps may have up to 50 meV left. The size correction (after Kumagai and Oba) uses a static permittivity of 11.3 to 17.8 by axis, from our DFT code's perturbation theory with r²SCAN. That functional gives this crystal a direct gap of only 0.42 eV, so the permittivity is a rough one, from a coarse k-mesh that avoids the points of high symmetry.", "The 4f electrons of Ho are held in the core, so any band edge, level or trapping that they would bring is left out.", "An electron that might trap itself beside it wasn't sought. Only the nearest neighbours are listed, so longer bonds may be left out."], "caution": "Some of these results are doubtful; see the notes after them.", "values": {"host_band_gap_eV": 1.54, "stable_charges": [1, 0], "transition_levels": [{"charges": "+1/0", "above_valence_band_eV": 0.8, "below_conduction_band_eV": 0.74}]}, "structure": {"cell": {"a": 9.577, "b": 11.875, "c": 3.446}, "sites": [["Cu", "16b", 0.1165, 0.2031, 0], ["O", "8a", 0, 0, 0.0763], ["O", "16b", 0.018, 0.3318, 0.1223]], "relaxed_in": "r²SCAN", "starting_structure": "a calculated one from the Alexandria database"}, "ground_state": {"method": "r²SCAN", "program": "our DFT code", "energy_above_hull_meV_per_atom": 73, "magnetic_order": "none"}, "notes_on_the_results": {"notes": ["VASP then ran HSE06 on three of the defect's structures and on the perfect cell, with the atoms held. Those are the states that were stable in r²SCAN or might become so, and the hybrid hasn't tested any other charge. The valence-band top is the perfect cell's highest level, moved by r²SCAN's step from its k-point to the true top, and the gap of 1.5 eV is HSE06's by our DFT code.", "As the Fermi level rises through the gap, the defect's charge goes from +1 to 0. (+1/0) lies 0.80 eV above the valence-band top and 0.74 eV below the conduction-band bottom. No negative state was found to be stable in the gap.", "Counting from the valence-band top, the study from r²SCAN's energies, in the same gap, has (+1/0) at 0.96 eV.", "At a charge of 0, it has 6 O at 2.17 to 2.28 Å, where Cu had 4 O at 1.79 to 1.88 Å, and lies 0.3 Å off the site. At a charge of +1, with one unpaired electron and 59% of the atoms' spin on one O, it has 6 O at 2.18 to 2.29 Å, where Cu had 4 O at 1.79 to 1.88 Å, and lies 0.3 Å off the site.", "At a charge of +2, HSE06 leaves a force of 0.7 eV/Å, net of any in the perfect cell, on an atom of a localised state that misses being stable by 0.01 eV, so that state might gain up to some tenths of an eV by relaxing.", "The remaining notes are on the crystal's structure and ground state.", "In r²SCAN, a gap as narrow as this crystal's is often half the real one, or less."]}, "run_times": {"this_property": ["Our DFT code, r²SCAN single point (10 atoms, 160 k-points): 12 s on 4 vCPUs (Intel Xeon).", "Our DFT code, HSE06 single point with band energies (10 atoms, 192 k-points, bands at 3 k-points): 3.2 min on 16 vCPUs (Intel Xeon).", "Our DFT code, r²SCAN single point with band energies (10 atoms, 192 k-points, bands at 4 k-points): 13 s on 4 vCPUs (Intel Xeon).", "Our DFT code, r²SCAN DFPT permittivity and Born charges with their ground state (10 atoms, 81 k-points): 12 min on 4 vCPUs (Intel Xeon).", "Our DFT code, r²SCAN DFPT Γ-point phonons with their ground state (10 atoms, 81 k-points): 15 min on 16 vCPUs (AMD EPYC).", "pydefect, finite-size charge corrections, 17 runs: 2 to 4 s each on 4 vCPUs, summing to 42 s.", "Its runs, timed or not, include those on the perfect crystal, and the semilocal search for the defect's structures."]}}